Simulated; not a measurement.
{"formula": "C8H6Br2Cl2CuN4", "space_group": "P2_1/c", "property": "magnetic ground state among collinear orders", "method": {"name": "r²SCAN+rVV10", "program": "dft", "known_error": "On insulators without a U in our tests, it told rightly whether a magnet has a net moment or is an antiferromagnet in 124 of 135, missed measured ordered moments by 0.4 μB on average, and gave an order to 9 of 22 that really have none. Its competing phases and elements may have used one too. Put on one zero, their energies agreed within 0.13 meV per atom in nine of ten, but about one magnetic run in fifty ended in another state."}, "notes": ["The moments are spins alone, and a site's is that within a sphere whose radius is about 0.4 of its atom's shortest bond.", "A label such as N1 counts that element's sites, in the structure's order.", "r²SCAN binds monovalent Cu in halides too weakly against divalent Cu and the metal, by 0.3 to 0.5 eV for each Cu atom in our tests against measurement. So it makes the real CuCl, CuBr and CuI unstable, and halides with less Cu too stable.", "Without a U, the gap in r²SCAN+rVV10 of a compound with moments on an open d shell can be several times too narrow."], "caution": "Some of these results are doubtful; see the notes after them.", "values": {"magnetic_order": "antiferromagnetic", "kind_of_order_is_decided_in_this_method": true, "net_moment_μB_per_formula_unit": 0.0, "site_moments_μB": {"Cu": [0.56, -0.56], "N1": [0.05, -0.05], "Br": [0.09, -0.09]}, "list_of_orders": [{"order": "the ground state's order (spins opposed in all of the Cu–Cu pairs at 3.82 Å and none at 9.43 Å)", "energy_meV_per_magnetic_atom": -5.2}, {"order": "spins opposed in all of the Cu–Cu pairs at 3.82 Å and all at 9.43 Å", "energy_meV_per_magnetic_atom": -5.2}, {"order": "spins opposed in all of the Cu–Cu pairs at 3.82 Å and half at 9.43 Å", "energy_meV_per_magnetic_atom": -5.2}, {"order": "spins opposed in none of the Cu–Cu pairs at 3.82 Å and half at 9.43 Å", "energy_meV_per_magnetic_atom": -0.5}, {"order": "parallel spins", "energy_meV_per_magnetic_atom": 0}]}, "structure": {"cell": {"a": 3.821, "b": 9.99, "c": 15.998, "beta": 97.86}, "sites": [["Cu", "2a", 0, 0, 0], ["C", "4e", 0.0057, 0.1236, 0.8322], ["C", "4e", 0.0133, 0.7279, 0.7257], ["C", "4e", 0.14, 0.7296, 0.0674], ["C", "4e", 0.1698, 0.6294, 0.1285], ["N", "4e", 0.0523, 0.6468, 0.5883], ["N", "4e", 0.1009, 0.6479, 0.206], ["H", "4e", 0.0434, 0.2114, 0.7105], ["H", "4e", 0.0695, 0.0225, 0.8152], ["H", "4e", 0.1867, 0.7117, 0.0032], ["Br", "4e", 0.435, 0.1324, 0.0882], ["Cl", "4e", 0.3026, 0.029, 0.6023]], "relaxed_in": "r²SCAN+rVV10", "starting_structure": "a measured one from the Crystallography Open Database"}, "ground_state": {"method": "r²SCAN+rVV10", "program": "dft", "energy_above_hull_meV_per_atom": 286}, "notes_on_the_results": {"notes": ["By their coarse meshes of k-points, the list's energies can be several meV off.", "Spins are opposed in all of the Cu–Cu pairs at 3.82 Å. The spins form alternating (100) layers, 3.8 Å apart.", "This is the lowest state found from seven collinear starts. The list's distances and energies, per Cu, are from rougher runs with fewer k-points, on the structure relaxed from parallel spins. With the full k-points, and relaxed only where that promised a gain, this state lies 5.2 meV per Cu below parallel spins. Relaxing this order promised next to no gain, so its structure is the one to which the parallel start relaxed. The list leaves out further states, from −0.1 up."]}}